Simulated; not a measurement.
{"formula": "RhSe2", "space_group": "Pa-3", "property": "relaxed structure and ground state", "method": {"name": "HSEsol", "program": "dft", "in_general": "The crystal is relaxed with density functional theory in a plane-wave PAW code, using HSEsol, a hybrid of PBEsol with a quarter of exact exchange at short range, with spin. DFT starts from a learned potential's guess (PET-MAD or PET-OMat) where that lies near the starting structure, and from the starting structure too where the guess goes far. A few collinear magnetic orders are tried wherever a moment survives, and the relaxation keeps the starting symmetry unless such an order lowers it. All this is at 0 K, for perfectly ordered crystals, without zero-point energy, spin–orbit coupling, a Hubbard U or long-range dispersion forces. Here r²SCAN relaxes each crystal first and searches its magnetic orders. HSEsol then relaxes it again on a coarser k-mesh, and its energy is corrected to the usual mesh by the change that r²SCAN shows between the two. In HSE06, where we tested it, that leaves an error of about 2 meV per atom in an insulator, and up to 20 in a metal. Where both functionals give a crystal no moments and a gap of over 0.15 eV, and r²SCAN shows that the coarser mesh displaces its structure, that is corrected in the same way.", "caveats": ["HSEsol keeps HSE06's screening length, which HSE06's authors chose partly by its agreement with 13 solids' measured band gaps."]}, "notes": ["HSEsol began from r²SCAN's result, and ran on a coarser k-mesh. Its energy is corrected to the usual mesh by the change that r²SCAN shows between the two, which in a metal leaves it uncertain by 5 to 20 meV per atom."], "values": {"volume_Å3_per_atom": 17.49, "density_g_per_cm3": 8.25, "formation_energy_eV_per_atom": -0.571, "band_gap_eV": 0.0, "magnetic_order": "none"}, "structure": {"cell": {"a": 5.943}, "sites": [["Rh", "4a", 0, 0, 0], ["Se", "8c", 0.3763, 0.3763, 0.3763]], "relaxed_in": "HSEsol", "starting_structure": "a calculated one from the Materials Project", "before_relaxation": {"space_group": "Pa-3", "cell": {"a": 6.05}, "sites": [["Rh", "4a", 0, 0, 0], ["Se", "8c", 0.3773, 0.3773, 0.3773]]}}, "notes_on_the_results": {"notes": ["Relaxed RhSe₂: space group Pa-3, 12 atoms in the primitive cell, 17.49 Å³ per atom, 8.25 g/cm³", "Neighbours: Rh has 6 Se at 2.47 Å [RhSe₆ octahedron, angles 85 to 95°]. Se has 3 Rh at 2.47 Å and 1 Se at 2.55 Å.", "Formation energy: −0.571 eV per atom, from fcc Rh (space group Fm-3m) and trigonal Se (space group P3_121).", "Magnetism: no moments. No lower state with moments came from a search in r²SCAN, or from a start with high spins in HSEsol. HSEsol wasn't started with opposed spins, with which it often opens a gap in a salt whose d levels are partly filled. So such a state may lie lower.", "r²SCAN had relaxed the crystal to 18.45 Å³ per atom.", "Band gap (HSEsol): none, so it is a metal."]}, "run_times": {"this_calculation": ["r²SCAN single point, 10 runs (12 atoms): from 5 s (128 k-points, light settings) to 15 s (128 k-points, spin-polarised, light settings) on 4 vCPUs (AMD EPYC), summing to 87 s.", "r²SCAN single point, 6 runs (spin-polarised): from 7 s (12 atoms, 128 k-points, light settings) to 20 s (24 atoms, 64 k-points, light settings) on 16 vCPUs, summing to 80 s.", "r²SCAN relaxation (12 atoms, 250 k-points, 4 steps): 7 s on 16 vCPUs (Intel Xeon).", "r²SCAN+U single point, 15 runs (12 atoms): from 5 s (3×3×3 k-mesh, spin-polarised, light settings) to 17 s (54 k-points, spin-polarised) on 4 vCPUs (AMD EPYC), summing to 2.7 min.", "r²SCAN+U single point, 7 runs (spin-polarised): from 8 s (12 atoms, 432 k-points) to 3.6 min (24 atoms, 216 k-points) on 16 vCPUs, summing to 7.2 min.", "r²SCAN+U search for the lowest filling of the orbitals, 2 runs (12 atoms, 3×3×3 k-mesh, spin-polarised, light settings): 6 to 14 s each on 4 vCPUs (AMD EPYC).", "r²SCAN+U single point (24 atoms, 196 k-points, spin-polarised): 2.9 min on 32 vCPUs (AMD EPYC).", "HSEsol single point, 4 runs (12 atoms, 54 k-points): from 39 s to 2.5 min (spin-polarised) on 16 vCPUs, summing to 5.2 min.", "PBEsol+U single point (12 atoms, 3×3×3 k-mesh, spin-polarised): 7 s on 4 vCPUs (AMD EPYC).", "HSEsol relaxation, 2 runs (12 atoms, 54 k-points): 2.2 min (6 steps) and 5.7 min (spin-polarised, 5 steps) on 16 vCPUs.", "Together these used 7.7 vCPU-hours."]}}